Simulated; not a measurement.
{"formula": "C9H7N5", "space_group": "P-1", "property": "orbital make-up of the electronic states", "method": {"name": "r²SCAN+rVV10, with Löwdin's projections of the states", "program": "our DFT code", "known_error": "In our tests on 61 crystals, our DFT code and VASP agreed within 0.05 eV on a centre and 1 point on a share nine times in ten, but another choice of orbitals often changes a share by 10 to 60% of itself, and typically moves a centre by 0.1 eV, or by 0.3 for an early metal's d and 0.7 for a metal's p."}, "notes": ["Our DFT code projects the states on free atoms' orbitals, made orthogonal by Löwdin's method, and our own script averages over energy, so counts and shares are approximate.", "A shell's centre is the mean energy of the middle 80% of its filled states, over all its element's atoms, and its marks are the means around their 10% and 90% points. Its count includes its share of the bonds, so a formally empty shell has one too.", "What a shell has below the lowest energy that is counted, as in the 2s bands of N, O and F, is left out, so its count can be short.", "Energies are from the valence-band top, and states are counted down to −12 eV. A shell may have gaps between its marks, so its centre is a mean and needn't be a level. Weight in a distant band can pull a mark far out, and the centre too.", "The shares of the highest filled and the lowest empty state are means over any states that are degenerate with them. Those within 0.3 eV can differ, since a flatter band nearby can outweigh that state.", "The rest of the states lies in shells that aren't named, such as most elements' outer s, or in no orbital, as between the atoms.", "The remaining notes are on the crystal's structure and ground state.", "In a crystal of molecules, the gap in r²SCAN+rVV10 was typically 35 to 45% narrower than by G₀W₀ in our tests."], "values": {"filled_shells": {"C 2p": {"electrons_per_atom": 2.8, "centre_eV": -4.27, "lower_mark_eV": -9.0, "upper_mark_eV": -0.6}, "H 1s": {"electrons_per_atom": 0.7, "centre_eV": -5.26, "lower_mark_eV": -9.2, "upper_mark_eV": -2.5}, "N 2p": {"electrons_per_atom": 3.2, "centre_eV": -3.58, "lower_mark_eV": -9.6, "upper_mark_eV": -1.1}}, "shares_within_0.3_eV_of_the_valence_band_top_percent": {"C 2p": 85, "N 2p": 14, "the rest": 1}, "shares_within_0.3_eV_of_the_conduction_band_bottom_percent": {"C 2p": 67, "N 2p": 26, "H 1s": 2, "the rest": 4}, "shares_of_the_highest_filled_state_percent": {"C 2p": 81, "N 2p": 17, "the rest": 1}, "shares_of_the_lowest_empty_state_percent": {"C 2p": 73, "N 2p": 21, "H 1s": 1, "the rest": 5}}, "structure": {"cell": {"a": 5.673, "b": 7.107, "c": 11.069, "alpha": 78.58, "beta": 77.75, "gamma": 73.15}, "sites": [["C", "2i", 0.0644, 0.2613, 0.1424], ["C", "2i", 0.097, 0.5107, 0.2517], ["C", "2i", 0.1338, 0.3718, 0.7759], ["C", "2i", 0.1681, 0.6216, 0.8853], ["C", "2i", 0.1697, 0.0763, 0.0969], ["C", "2i", 0.1972, 0.3272, 0.2113], ["C", "2i", 0.2429, 0.1737, 0.7299], ["C", "2i", 0.2659, 0.4388, 0.844], ["C", "2i", 0.2559, 0.7807, 0.5071], ["H", "2i", 0.0658, 0.7752, 0.5448], ["H", "2i", 0.0995, 0.1202, 0.7061], ["H", "2i", 0.2001, 0.5628, 0.3043], ["H", "2i", 0.2653, 0.6741, 0.9407], ["H", "2i", 0.3394, 0.0638, 0.799], ["H", "2i", 0.3764, 0.237, 0.2336], ["H", "2i", 0.4443, 0.3458, 0.8662], ["N", "2i", 0.2551, 0.9262, 0.0591], ["N", "2i", 0.3384, 0.8177, 0.3854], ["N", "2i", 0.3618, 0.23, 0.5036], ["N", "2i", 0.4254, 0.1901, 0.6158], ["N", "2i", 0.4357, 0.7516, 0.5762]], "relaxed_in": "r²SCAN+rVV10", "starting_structure": "a measured one from the Crystallography Open Database"}, "ground_state": {"method": "r²SCAN+rVV10", "program": "our DFT code", "energy_above_hull_meV_per_atom": 303, "magnetic_order": "none"}, "notes_on_the_results": {"notes": ["The remaining notes are on the crystal's structure and ground state.", "Its volume ends 8% smaller than in the measured structure from which it began. The calculation leaves out thermal and zero-point expansion."]}, "run_times": {"this_property": ["Our DFT code, r²SCAN+rVV10 single point with density of states (42 atoms, 60 k-points, 594-point k-mesh for the density of states): 93 s on 16 vCPUs (AMD EPYC)."]}}